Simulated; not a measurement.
{"formula": "MgCdSi2As4", "space_group": "I-4", "property": "electric field gradients and quadrupole couplings", "method": {"name": "r²SCAN", "program": "dft", "known_error": "In our tests on 74 crystals, 83 quadrupole couplings of various elements lay typically 10% from the measured ones, and within 25% four times in five, though small ones can be far off."}, "notes": ["The gradients are for atoms at rest. Vzz is the tensor's principal value of largest size. A coupling is the size of eQVzz/h, for the isotope's tabulated quadrupole moment Q (Stone, IAEA, INDC(NDS)-0833, 2021). A site's number counts its element's sites in the structure's order.", "The remaining notes are on the crystal's structure and ground state.", "The gap in r²SCAN is typically 20 to 30% too narrow, by our tests."], "structure": {"cell": {"a": 5.912, "c": 10.823}, "sites": [["Mg", "2a", 0, 0, 0], ["Cd", "2c", 0, 0.5, 0.25], ["Si", "2b", 0, 0, 0.5], ["Si", "2d", 0, 0.5, 0.75], ["As", "8g", 0.2114, 0.2535, 0.6229]], "relaxed_in": "r²SCAN", "starting_structure": "a calculated one from the Open Quantum Materials Database"}, "values": {"sites": {"Mg": {"Vzz_1e21_V_per_m2": 1.18, "asymmetry": 0.0, "isotope": "25Mg", "quadrupole_coupling_size_MHz": 5.67, "highest_NQR_line_MHz": 1.7}, "Cd": {"Vzz_1e21_V_per_m2": 5.58, "asymmetry": 0.0}, "Si1": {"Vzz_1e21_V_per_m2": 0.24, "asymmetry": 0.0}, "Si2": {"Vzz_1e21_V_per_m2": 0.049, "asymmetry": 0.0}, "As": {"Vzz_1e21_V_per_m2": -16.0, "asymmetry": 0.75, "Vzz_axis": "at 80° to its shortest bond (to Si)", "isotope": "75As", "quadrupole_coupling_size_MHz": 120, "highest_NQR_line_MHz": 65.5}}}, "ground_state": {"method": "r²SCAN", "program": "dft", "energy_above_hull_meV_per_atom": 0, "magnetic_order": "none"}, "notes_on_the_results": {"notes": ["By Löwdin's projections, As's p orbital along the axis of Vzz holds 1.63 electrons, and the two across it 1.23 each on average. These counts move charge from anions to cations, so they compare only between sites with like neighbours, and to about 0.03 electron. They can explain a change of tens of percent in a gradient, but no smaller one."]}, "run_times": {"this_property": ["r²SCAN single point with electric field gradients (8 atoms, 200 k-points): 12 s on 4 vCPUs (AMD EPYC).", "r²SCAN single point (8 atoms, 200 k-points): 15 s on 4 vCPUs (AMD EPYC).", "Together these used 1.8 vCPU-minutes."]}}